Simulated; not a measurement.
{"formula": "La6Al2SiS14", "space_group": "P3", "property": "electric field gradients and quadrupole couplings", "method": {"name": "r²SCAN", "program": "dft", "known_error": "In our tests on 74 crystals, 83 quadrupole couplings of various elements lay typically 10% from the measured ones, and within 25% four times in five, though small ones can be far off."}, "notes": ["The gradients are for atoms at rest. Vzz is the tensor's principal value of largest size. A coupling is the size of eQVzz/h, for the isotope's tabulated quadrupole moment Q (Stone, IAEA, INDC(NDS)-0833, 2021). A site's number counts its element's sites in the structure's order.", "The remaining notes are on the crystal's structure and ground state.", "The gap in r²SCAN is typically 20 to 30% too narrow, by our tests."], "structure": {"cell": {"a": 10.287, "c": 5.895}, "sites": [["La", "3d", 0.1009, 0.2999, 0], ["La", "3d", 0.46, 0.4311, 0.5121], ["Al", "1a", 0, 0, 0.5855], ["Al", "1b", "1/3", "2/3", 0.7407], ["Si", "1c", "2/3", "1/3", 0.0915], ["S", "1a", 0, 0, 0.2122], ["S", "1c", "2/3", "1/3", 0.7348], ["S", "3d", 0.1032, 0.5817, 0.9683], ["S", "3d", 0.1818, 0.4349, 0.5103], ["S", "3d", 0.2312, 0.1468, 0.73], ["S", "3d", 0.4487, 0.1903, 0.2288]], "relaxed_in": "r²SCAN", "starting_structure": "a guess, made by putting other elements into another crystal's structure, and relaxing or resizing it with learned potentials"}, "values": {"sites": {"La1": {"Vzz_1e21_V_per_m2": -10.2, "asymmetry": 0.76, "isotope": "139La", "quadrupole_coupling_size_MHz": 51.0, "highest_NQR_line_MHz": 10.3}, "La2": {"Vzz_1e21_V_per_m2": 12.4, "asymmetry": 0.62, "isotope": "139La", "quadrupole_coupling_size_MHz": 61.6, "highest_NQR_line_MHz": 12.7}, "Al1": {"Vzz_1e21_V_per_m2": -0.67, "asymmetry": 0.0, "Vzz_axis": "along c (towards a neighbouring S)", "isotope": "27Al", "quadrupole_coupling_size_MHz": 2.36, "highest_NQR_line_MHz": 0.709}, "Al2": {"Vzz_1e21_V_per_m2": 0.27, "asymmetry": 0.0, "Vzz_axis": "along c", "isotope": "27Al", "quadrupole_coupling_size_MHz": 0.969, "highest_NQR_line_MHz": 0.291}, "Si": {"Vzz_1e21_V_per_m2": -0.67, "asymmetry": 0.0}, "S1": {"Vzz_1e21_V_per_m2": 2.96, "asymmetry": 0.0, "isotope": "33S", "quadrupole_coupling_size_MHz": 4.97, "highest_NQR_line_MHz": 2.49}, "S2": {"Vzz_1e21_V_per_m2": 9.76, "asymmetry": 0.0, "isotope": "33S", "quadrupole_coupling_size_MHz": 16.4, "highest_NQR_line_MHz": 8.19}, "S3": {"Vzz_1e21_V_per_m2": 4.79, "asymmetry": 0.24, "isotope": "33S", "quadrupole_coupling_size_MHz": 8.04, "highest_NQR_line_MHz": 4.06}, "S4": {"Vzz_1e21_V_per_m2": 4.93, "asymmetry": 0.17, "isotope": "33S", "quadrupole_coupling_size_MHz": 8.28, "highest_NQR_line_MHz": 4.16}, "S5": {"Vzz_1e21_V_per_m2": 4.23, "asymmetry": 0.28, "isotope": "33S", "quadrupole_coupling_size_MHz": 7.1, "highest_NQR_line_MHz": 3.6}, "S6": {"Vzz_1e21_V_per_m2": 9.83, "asymmetry": 0.07, "isotope": "33S", "quadrupole_coupling_size_MHz": 16.5, "highest_NQR_line_MHz": 8.25}}}, "ground_state": {"method": "r²SCAN", "program": "dft", "energy_above_hull_meV_per_atom": 0, "magnetic_order": "none"}, "notes_on_the_results": {"notes": ["By Löwdin's projections, Al1's p orbital along the axis of Vzz holds 0.57 electrons, and the two across it 0.55 each on average; Al2's p orbital along the axis of Vzz holds 0.56 electrons, and the two across it 0.58 each on average. These counts move charge from anions to cations, so they compare only between sites with like neighbours, and to about 0.03 electron. In our tests an imbalance of under 0.2 electron followed the gradient poorly."]}, "run_times": {"this_property": ["r²SCAN single point with electric field gradients (23 atoms, 112 k-points): 13 s on 16 vCPUs (AMD EPYC).", "r²SCAN single point (23 atoms, 112 k-points): 23 s on 16 vCPUs (AMD EPYC).", "Together these used 9.6 vCPU-minutes."]}}